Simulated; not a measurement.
{"formula": "Ba4CaMg", "space_group": "P4/mmm", "property": "surface energy and work function", "of": {"face": "(1 0 1)", "terminations": ["Ba, with Ba at 1.09 Å beneath it as cut", "Ba, with CaMg at 1.44 Å beneath it as cut"]}, "method": {"name": "r²SCAN on a slab", "program": "dft", "known_error": "In our r²SCAN tests on four faces of Fe and Ni, work functions were 0.25 to 1.0 eV too low, and Fe's mean surface energy matched measurement; other magnets' are untested."}, "notes": ["The slab was started in the crystal's magnetic order, and no other was tried at the face.", "The surface stress is rough: in our test on one face of a metal, it went from 0.8 to 1.9 N/m with the mesh and the thickness.", "The cut parts a slightly buckled plane of atoms, and a face that ends in the whole plane can have very different values.", "The cut breaks 10.4 Ba–Ba (4.43 to 4.66 Å), 5.2 Ba–Ca (4.19 Å) and 5.2 Ba–Mg (3.77 to 3.78 Å) bonds per nm², for the two new faces together.", "The slab's two sides differ, so its energy and stress are their means, and any pair of numbers is in the order of the terminations.", "The slab is bare and stoichiometric. A learned potential (PET-OMat) chose its cut and starting positions, from which r²SCAN relaxed it, with its middle held. A reconstruction may have been missed, and no other thickness was tried."], "caution": "Some of these results are doubtful; see the notes after them.", "structure": {"cell": {"a": 4.433, "c": 16.691}, "sites": [["Ba", "2g", 0, 0, 0.3739], ["Ba", "2h", 0.5, 0.5, 0.1678], ["Ca", "1a", 0, 0, 0], ["Mg", "1d", 0.5, 0.5, 0.5]], "relaxed_in": "r²SCAN", "starting_structure": "a calculated one from the Alexandria database", "slab": {"atoms": 24, "thickness_A": 17.1, "surface_cell": {"a": 4.44, "b": 17.27, "gamma": 90.0}}}, "values": {"mean_surface_energy_J_per_m2": 0.4, "work_function_eV": [2.45, 2.53], "mean_tensile_surface_stress_averaged_over_directions_N_per_m": 0.2, "outer_atoms_move_out_from_slab_middle_A": [{"Ba": -0.15}, {"Ba": -0.16}]}, "ground_state": {"method": "r²SCAN", "program": "dft", "energy_above_hull_meV_per_atom": 22, "magnetic_order": "antiferromagnetic"}, "notes_on_the_results": {"notes": ["Relaxing forms new Ba–Mg bonds of 4.17 Å in place of severed ones.", "The atoms of so soft a crystal can stay where the learned potential left them, with forces under the limit, so the outer atoms' moves are unsure.", "The final run, on a finer mesh than the relaxation's, leaves forces of up to 0.10 eV/Å, so the moves are rough.", "Another cut of this face gives 0.39 J/m², as the mean of its two sides.", "Another cut of this face gives 0.42 J/m².", "The remaining notes are on the crystal's structure and ground state.", "DFT often gives a metal weak moments that the real one lacks, so this one's may not be real.", "In its magnetic order, a distortion shifts atoms by up to 0.02 Å, which is averaged out in the structure that is given."]}, "run_times": {"this_property": ["The learned potential PET-OMat, first guess at the structure, which DFT may not use (12 atoms): 10 s on 4 vCPUs (Intel Xeon).", "The learned potential PET-OMat, screening and relaxations of candidate slabs, 3 runs (at most 96 atoms): from 35 s (1 face) to 2.6 min (13 faces) on 16 vCPUs, summing to 3.9 min.", "r²SCAN relaxation in a fixed cell, 7 runs (spin-polarised, cell with vacuum): from 77 s (12 atoms, 45 k-points, 5 steps) to 27 min (36 atoms, 15 k-points, 5 steps) on 16 vCPUs, summing to 82 min.", "r²SCAN single point, 10 runs (spin-polarised): from 85 s (12 atoms, 91 k-points, cell with vacuum) to 19 min (36 atoms, 28 k-points, cell with vacuum) on 16 vCPUs, summing to 75 min.", "Together these used 43 vCPU-hours.", "These runs were for 7 cuts of its faces together."]}}